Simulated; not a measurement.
{"formula": "Sr3Mg4Au4", "space_group": "Immm", "property": "electric field gradients and quadrupole couplings", "method": {"name": "r²SCAN", "program": "dft", "known_error": "These runs use's own PAW data, which differ from the ground state's."}, "notes": ["The gradients are for atoms at rest. Vzz is the tensor's principal value of largest size. A coupling is the size of eQVzz/h, for the isotope's tabulated quadrupole moment Q (Stone, IAEA, INDC(NDS)-0833, 2021). A site's number counts its element's sites in the structure's order.", "Spin–orbit coupling is left out, which can move the gradients at and beside Au. In our tests it moved some heavy elements' by next to nothing, and Bi's in Bi₂Se₃ by over half."], "caution": "Some of these results are doubtful; see the notes after them.", "values": {"sites": {"Sr1": {"Vzz_1e21_V_per_m2": 1.78, "asymmetry": 0.19, "isotope": "87Sr", "quadrupole_coupling_size_MHz": 13.1, "highest_NQR_line_MHz": 2.18}, "Sr2": {"Vzz_1e21_V_per_m2": -4.41, "asymmetry": 0.22, "isotope": "87Sr", "quadrupole_coupling_size_MHz": 32.6, "highest_NQR_line_MHz": 5.41}, "Mg": {"Vzz_1e21_V_per_m2": -0.65, "asymmetry": 0.43, "isotope": "25Mg", "quadrupole_coupling_size_MHz": 3.12, "highest_NQR_line_MHz": 0.906}, "Au1": {"Vzz_1e21_V_per_m2": -20.7, "asymmetry": 0.5, "Vzz_axis": "along c", "isotope": "197Au", "quadrupole_coupling_size_MHz": 274, "highest_NQR_line_MHz": 142}, "Au2": {"Vzz_1e21_V_per_m2": 13.4, "asymmetry": 0.81, "Vzz_axis": "along c", "isotope": "197Au", "quadrupole_coupling_size_MHz": 178, "highest_NQR_line_MHz": 98.1}}}, "structure": {"cell": {"a": 4.369, "b": 8.229, "c": 15.312}, "sites": [["Sr", "2a", 0, 0, 0], ["Sr", "4j", 0.5, 0, 0.3824], ["Mg", "8l", 0, 0.3084, 0.3223], ["Au", "4h", 0, 0.2035, 0.5], ["Au", "4i", 0, 0, 0.2254]], "relaxed_in": "r²SCAN", "starting_structure": "a calculated one from the Alexandria database"}, "ground_state": {"method": "r²SCAN", "program": "dft", "energy_above_hull_meV_per_atom": 3, "magnetic_order": "none"}, "notes_on_the_results": {"notes": ["By Löwdin's projections in the DFT code, Au1's d orbitals hold 9.75 electrons, and dxy + dx²−y² − (dxz + dyz)/2 − dz² is 0.00, with z along the axis of Vzz; Au2's d orbitals hold 9.78 electrons, and dxy + dx²−y² − (dxz + dyz)/2 − dz² is 0.00, with z along the axis of Vzz. These counts move charge from anions to cations, so they compare only between sites with like neighbours, and to about 0.03 electron. A positive imbalance makes Vzz more positive, but uneven p orbitals, which aren't counted, often outweigh it.", "The gradient at Au1 and Au2 is less sure than the known error says. Those of linear gold(I) were 11 to 38% too small, and those of square-planar gold(III) up to 1.9 mm/s off, most of all where the measured one is near zero.", "At Sr1, Sr2 and Mg, a coarser mesh of k-points may change the gradient by up to a quarter, or by 0.04 × 10²¹ V/m² where it is small.", "Where the asymmetry is near 1, Vzz's sign and axis say little."]}, "run_times": {"this_property": ["r²SCAN single point with electric field gradients (11 atoms, 960 k-points): 35 s on 4 vCPUs (AMD EPYC).", "r²SCAN single point with electric field gradients on a coarser k-mesh as a check (11 atoms, 384 k-points): 50 s on 4 vCPUs (Intel Xeon).", "r²SCAN single point (11 atoms, 384 k-points): 13 s on 16 vCPUs (AMD EPYC).", "Together these used 9.1 vCPU-minutes."]}}